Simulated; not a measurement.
{"property": "capture of carriers at a defect's level", "host": "wurtzite AlN", "formula": "AlN", "space_group": "P6_3mc", "defect": "C on a site of N next to C on a site of N", "symbol": "C_N–C_N", "level": "(+2/+1)", "method": "Every value is calculated by DFT, and not measured, in our plane-wave PAW DFT code. Each is under its method's name: the screened hybrid HSE06; DD-r²SCAN, which is r²SCAN with a share of 1/ε∞ = 0.236 of unscreened exact exchange; the middle-range hybrid HISS; or plain r²SCAN, whose gap is too narrow. The cell has 160 sites, on r²SCAN's lattice, with one mean-value k-point and smooth cutoffs centred on 480 eV (HSE06 and HISS) and 510 eV (DD-r²SCAN and r²SCAN). Each charge's start came from a search of many sites, shapes and spins in r²SCAN and HSE06, on an earlier build. HSE06 relaxed those starts. To find two states that a downhill path joins, one charge's structure is then given the other charge and relaxed. Each method relaxed both states at those spins, and followed each along the line through the minima, with closed shells kept unpolarised. Lower electronic states were searched for at both minima's structures, and not at the other points. The points take a looser SCF tolerance than the default, which moved a test's energy by under 0.2 meV. Where the carrier leaves its orbital on the defect, the difference of the two curves is extended as a straight line. Levels have Kumagai and Oba's correction (Phys. Rev. B 89, 195205), and count from that method's own band edges. The ions beyond the cell are added, as a second vibration that a point charge displaces, to the relaxation energies, Huang–Rhys factors, light, barriers and cross-sections. Cross-sections follow Alkauskas, Yan and Van de Walle (Phys. Rev. B 90, 075202), on each method's anharmonic curves. All take HSE06's electron–phonon coupling with the bands within 26 meV of the edge, uncorrected for the cell's charge, and a point charge's Sommerfeld factor at HSE06's harmonic mean mass. That analysis is by our own code. There is no spin–orbit coupling, dispersion term, vibrational entropy or narrowing of the gap by vibrations.", "lab_check": {"result": "This kind missed most of the marks that were set before it was compared with measurements. Only its levels passed. The figures are HSE06's, mostly for Si, Ge and GaN, and no gate oxide or silicon nitride was checked.", "levels": "Passed in HSE06 and DD-r²SCAN, and missed in the other two. 55 of 57 were found, and missed by 0.13 eV on average (10% of the gap), and by up to 0.67. DD-r²SCAN's missed by 0.13, HISS's by 0.18 and r²SCAN's by 0.28. Differences within a host missed by 0.14 eV, which is 90% of their mean size, though those over 0.2 eV had the right sign in 93% of pairs. The only three in oxides (Ga₂O₃ and ZnO) were all about 0.4 eV too shallow (34 to 71% of their depth). HSE06's gaps of GaN and AlN are 8% too narrow, and the other hybrids' 5 to 16% too wide. Oxides' gaps may be further off.", "relaxation_energies": "Missed. 20 were too large by 0.17 eV on average (53% of the measured mean), as an offset and not a factor, and the other hybrids' were larger still. In GaN about 0.07 eV of that comes from how the measured ones are defined. Changes within a host were good to 28%, and those over 0.1 eV had the right sign in 96% of pairs. Ten phonon energies were 37% too low, largely as they leave out the ions beyond the cell.", "light": "Missed. All 16 energies were too low, by 0.45 eV on average (17%; DD-r²SCAN's missed by 12% and HISS's by 11%) and by up to 1.3 in ZnO, though changes over 0.2 eV within a host all had the right sign. Ten widths in GaN were within 11% on average, but their order was unreliable.", "cross_sections": "Missed badly. 30 of 44 got a value. The 16 that release under three times their relaxation energy were off by a median factor of 10, and by up to 10⁵. The other 14 were off by a median factor of about 6,000, and by up to 10¹⁰ or more, nearly all too low, as were all 7 at attractive centres.", "barriers": "Missed. The cross-sections' own had a value for only 11, which missed by 0.02 eV on average, or as much as their size. Of the 16 classical barriers on the curves, 8 were under 0.1 eV, and the rest were 0.12 to 2.3 eV. So a high barrier or a small cross-section here doesn't show that the real capture is slow."}, "known_error": "A random sample, of 69 levels of 25 defects, was repeated in HSE06 in a cell about twice as large, at one k-point. In gaps over 2 eV the levels moved by 0.3% of the gap on average, the relaxation energies by 1.5% of their mean and the barriers by 5% of theirs. In narrower gaps those were 1.3%, 7% and 27%, the last mostly in a few cases. Cross-sections typically moved under twofold, but at worst by over 10⁵ (in Ge). By the later, fuller set of those repeats, about one in nine distances between the minima, and one in seven Huang–Rhys factors, moved by 10% or more. Searching 26 crossings in all coordinates changed their barriers by about 20% of their mean, and lowered 5 by over 0.1 eV. In a small cell, VASP's HSE06 repeated 172 sums of the two relaxation energies to 0.3% of their mean in the wider gaps, and to 0.5% in the narrower. In one more it ended in another electronic state, and was 55% higher. A barrier that rests on an extended curve is rough. Searching 61 defects again, with three times the random moves, found a lower state at 7 of their 183 stable charges (4%).", "definitions": "Q is the mass-weighted distance along the straight line from the higher charge's minimum (x = 0) to the lower's (x = 1). A charge's relaxation energy is its energy at the other's structure above its own minimum. Its phonon energy is from the cell's curvature along Q about that minimum, and its Huang–Rhys factor counts the phonons in its relaxation. A barrier on the curves is the least classical energy at which the two states meet, with the carrier at its band's edge. Tunnelling or a crossing off the line can make a real activation energy far lower, and a repulsive centre's field adds to it. Marcus's is (released − λ)²/4λ, for the mean relaxation energy λ, where the two are within twofold. A capture is inverted if it releases more than the final charge's relaxation energy. Light's energies are vertical ones, between the level and that band's edge. They're given where they lie in the gap and both charges keep the carrier on the defect, and don't show that it glows. A width is at half height, for a Gaussian. It takes one vibration along the line for all those in the cell, and so is narrower than they would give wherever soft and stiff ones both take part. A cross-section is for direct capture by many phonons alone, into one final structure, and is the coefficient over √(3kT/m), with the density-of-states mass. It leaves out capture through excited or hydrogen-like states, other vibrations, Auger capture and light, so a real one can be far larger. The carrier is taken to be in its band, though many oxides trap holes by themselves. A host's atom between the sites, with an empty site beside it, has sometimes just swung aside by about 1 Å, with its bonds whole. A small v is a vacancy.", "notes_with_values_in_HSE06_unless_they_name_another_method": ["Some of these results are doubtful; see the notes after them."], "band_gap_eV": {"HSE06": 5.59, "DD-r²SCAN": 6.65, "HISS": 6.62, "r²SCAN": 4.91}, "level_above_valence_band_eV": {"HSE06": 2.79, "DD-r²SCAN": 3.26, "HISS": 3.27, "r²SCAN": 2.2}, "distance_between_the_minima_u½Å": {"HSE06": 1.86, "DD-r²SCAN": 1.82, "HISS": 1.87, "r²SCAN": 1.77}, "longest_move_of_an_atom_Å": {"HSE06": 0.25, "DD-r²SCAN": 0.24, "HISS": 0.25, "r²SCAN": 0.25}, "part_of_each_relaxation_energy_from_ions_beyond_the_cell_eV": 0.2, "states": [{"charge": 2, "net_spin_μB": 0, "structure_in_HSE06": "One C lies 0.32 Å from a 4-fold site of N, with 1 C at 1.24 Å and 4 Al at 1.97 to 2.42 Å. One C lies 0.92 Å from a 4-fold site of N, with 1 C at 1.24 Å, 4 Al at 2.02 to 2.15 Å and 2 N at 2.58 Å. A 4-fold site of N is empty, 3.33 Å from the C and 2.28 Å from the C. Those two atoms are 1.24 Å apart.", "relaxation_energy_eV": {"HSE06": 1.12, "DD-r²SCAN": 1.16, "HISS": 1.24, "r²SCAN": 1.03}, "phonon_energy_meV": {"HSE06": 42, "DD-r²SCAN": 44, "HISS": 44, "r²SCAN": 43}, "Huang_Rhys_factor": {"HSE06": 24.0, "DD-r²SCAN": 24.0, "HISS": 25.0, "r²SCAN": 21.0}}, {"charge": 1, "net_spin_μB": 1, "structure_in_HSE06": "One C lies on a 4-fold site of N, with 1 C at 1.30 Å and 4 Al at 1.95 to 2.48 Å. One C lies between the sites, with 1 C at 1.30 Å and 4 Al at 1.91 to 2.30 Å. A 4-fold site of N is empty, 3.27 Å from the C and 2.08 Å from the C. Those two atoms are 1.30 Å apart.", "relaxation_energy_eV": {"HSE06": 0.93, "DD-r²SCAN": 0.95, "HISS": 1.0, "r²SCAN": 0.88}, "phonon_energy_meV": {"HSE06": 56, "DD-r²SCAN": 58, "HISS": 59, "r²SCAN": 55}, "Huang_Rhys_factor": {"HSE06": 15.0, "DD-r²SCAN": 15.0, "HISS": 15.0, "r²SCAN": 14.0}}], "electron_capture": {"reaction": "C_N–C_N(+2) + e⁻ → C_N–C_N(+1)", "centre": "attractive", "energy_released_eV": {"HSE06": 2.81, "DD-r²SCAN": 3.38, "HISS": 3.35, "r²SCAN": 2.71}, "barrier_on_the_curves_eV": {"HSE06": "not found, as the level stops moving", "DD-r²SCAN": "not found, as the level stops moving", "HISS": "not found, as the level stops moving", "r²SCAN": "not found, as the level stops moving"}, "Marcus's_barrier_eV": {"HSE06": 0.78, "DD-r²SCAN": 1.28, "HISS": 1.1, "r²SCAN": 0.81}, "emitted_light_eV": {"HSE06": 1.88, "DD-r²SCAN": 2.43, "HISS": 2.35, "r²SCAN": 1.83}, "its_width_at_0_K_eV": {"HSE06": 0.43, "DD-r²SCAN": 0.44, "HISS": 0.45}, "absorbed_light_that_frees_the_carrier_eV": {"HSE06": 3.93, "DD-r²SCAN": 4.55, "HISS": 4.59, "r²SCAN": 3.74}, "no_cross_section": "The curves give none."}, "hole_capture": {"reaction": "C_N–C_N(+1) + h⁺ → C_N–C_N(+2)", "centre": "repulsive", "energy_released_eV": {"HSE06": 2.79, "DD-r²SCAN": 3.26, "HISS": 3.27, "r²SCAN": 2.2}, "Marcus's_barrier_eV": {"HSE06": 0.76, "DD-r²SCAN": 1.15, "HISS": 1.03, "r²SCAN": 0.41}, "emitted_light_eV": {"HSE06": 1.67, "DD-r²SCAN": 2.1, "HISS": 2.03, "r²SCAN": 1.17}, "its_width_at_0_K_eV": {"HSE06": 0.62, "DD-r²SCAN": 0.64, "HISS": 0.66, "r²SCAN": 0.59}, "absorbed_light_that_frees_the_carrier_eV": {"HSE06": 3.71, "DD-r²SCAN": 4.21, "HISS": 4.27, "r²SCAN": 3.07}, "direct_multiphonon_cross_section_at_300_K_cm²": {"HSE06": 5.9e-24, "DD-r²SCAN": "under 1e-24", "HISS": "under 1e-24", "r²SCAN": 1.2e-21}, "in_HSE06": {"coupling_eV_per_u½Å": 0.012, "coupling_taken_at": "C_N–C_N(+2)", "Sommerfeld_factor_at_300_K": 0.0011, "coefficient_at_300_K_cm³_per_s": 5.5e-17, "cross_section_cm²": {"150 K": "under 1e-24", "450 K": 5.1e-23}, "its_activation_energy_near_300_K_eV": 0.13}}, "agreement_between_methods": {"the_level_lies": {"in the gap's lower half": "HSE06, DD-r²SCAN, HISS and r²SCAN"}, "the_electron's_capture_is": {"inverted": "HSE06, DD-r²SCAN, HISS and r²SCAN"}, "the_hole's_capture_is": {"inverted": "HSE06, DD-r²SCAN, HISS and r²SCAN"}, "range_of_λ_among_the_hybrids_as_percent_of_its_mean": 9}, "atoms_in_HSE06": {"orbital_that_takes_the_carrier": "By Löwdin's projections at x = 0.5 and one k-point, which can make like atoms differ, it has 32% on C1 (mostly p), 26% on C2 (mostly p) and 5% on Al1 (mostly p), and 2% on the half of the atoms that is furthest from the defect.", "bonds_and_near_distances_that_change_most_Å_from_+2_to_+1": ["Al7–C1 2.318 → 2.019", "Al7–C2 2.153 → 2.304", "Al1–C2 2.023 → 1.912", "Al5–C2 2.125 → 2.016", "C1–C2 1.238 → 1.304", "Al6–C1 2.308 → 2.250"], "columns": "atom | place at x = 0, in Å from the defect's middle | move to x = 1, in Å | moments at x = 0 and 1, in μB | Bader charges likewise", "nearest_atoms": ["C1 | 0.56 0.32 -1.35 | 0.03 0.16 0.15 | 0.00 0.26 | -0.82 -1.22", "C2 | 0.44 0.26 -0.12 | -0.07 -0.20 0.13 | 0.00 0.27 | -1.17 -1.40", "Al1 | -1.31 -0.76 -0.23 | 0.00 -0.06 -0.04 | 0.00 0.06 | 1.50 1.93", "Al2 | 0.57 0.33 -3.31 | -0.01 0.01 0.17 | 0.00 0.04 | 2.49 2.48", "Al3 | -2.63 0.34 2.09 | 0.04 -0.05 -0.02 | 0.00 0.02 | 2.21 1.92", "Al4 | -1.02 -2.45 2.08 | -0.03 0.04 -0.01 | 0.00 0.00 | 2.21 2.02", "Al5 | 0.70 0.41 1.99 | 0.03 0.03 -0.03 | 0.00 0.06 | 2.42 2.43", "Al6 | 2.35 -0.71 -0.32 | -0.05 0.02 0.00 | 0.00 0.02 | 2.47 2.47", "Al7 | 0.56 2.40 -0.32 | 0.03 -0.08 -0.05 | 0.00 0.06 | 2.47 2.47"]}, "curves_in_HSE06": {"columns": "x | Q in u½Å | the cell's energy in eV above its own minimum, of C_N–C_N(+2) | of C_N–C_N(+1). Brackets mark a point that the curve leaves out, as one charge's electrons are changing their state there or before it, and a dash one that wasn't obtained.", "points": ["-1.78 | -3.32 | 2.621 | –", "-1.36 | -2.54 | 1.438 | –", "-0.92 | -1.71 | 0.618 | (1.700)", "-0.42 | -0.79 | 0.126 | 1.121", "0.00 | 0.00 | 0.000 | 0.725", "0.25 | 0.47 | 0.048 | 0.493", "0.50 | 0.93 | 0.203 | 0.256", "0.75 | 1.40 | 0.486 | 0.073", "1.00 | 1.86 | 0.920 | 0.000", "1.36 | 2.53 | 1.843 | 0.189", "1.63 | 3.03 | 2.797 | 0.624", "1.91 | 3.56 | 4.075 | 1.418", "2.21 | 4.11 | (5.580) | 2.619"]}, "host_crystal": {"primitive_cell_Å": ["3.1071 0.0000 0.0000", "-1.5536 2.6908 0.0000", "0.0000 0.0000 4.9789"], "supercell_matrix": [[-4, 0, 0], [1, -2, 2], [2, 5, 0]], "nearest_image_Å": 12.4, "means_over_directions_in_r²SCAN": {"optical_permittivity": 4.24, "static_permittivity": 8.23, "mean_longitudinal_optical_phonon_meV": 113}, "masses_of_one_band_and_valley_in_HSE06": {"electron": {"density_of_states": 0.3, "harmonic_mean": 0.3}, "hole": {"density_of_states": 1.6, "harmonic_mean": 0.64}}}, "notes_on_the_results": {"notes_with_values_in_HSE06_unless_they_name_another_method": ["In the search for starts C_N–C_N(+2) had another spin within 0.1 eV, so its spin is undecided.", "In r²SCAN the search's lowest C_N–C_N(+2) had a net spin of 2 μB, but that method's values here are at HSE06's spin.", "This C_N–C_N(+1) lies 1.26 eV above the lowest that was found at that charge, and so is metastable. The level between the two charges' lowest states is at 1.52 eV from the valence band's edge.", "In C_N–C_N(+1), C has left its site.", "C_N–C_N(+1) is never the lowest charge (a negative U), by at least 0.07 eV: +2 and 0 are equal at 1.45 eV from the valence band's edge.", "In HSE06, DD-r²SCAN, HISS and r²SCAN the level stops moving along the line before it reaches the conduction band. An excited state, which an extended curve may follow, or other motions could still take it there, so this doesn't show that electrons are captured slowly.", "In r²SCAN the carrier changes its orbital on the defect between the minima. The curves keep to one orbital, so barriers beyond that change are less sure."]}, "run_times": ["HSE06 relaxation and search for lower electronic states in our DFT code, 4 runs (160 atoms): 17 to 49 s each on one H100.", "HSE06 in our DFT code: both charges' relaxations, the points of both curves, and the searches for lower electronic states (160 atoms): 133 s on one H100.", "HSE06 relaxation of the perfect supercell, and band edges in the primitive cell, in our DFT code (160 atoms): 16 s on one H200.", "HSE06 electron–phonon couplings with the band edges in our DFT code (160 atoms): 82 s on one H100.", "DD-r²SCAN in our DFT code: both charges' relaxations, the points of both curves, and the searches for lower electronic states (160 atoms): 179 s on one H100.", "DD-r²SCAN relaxation of the perfect supercell, and band edges in the primitive cell, in our DFT code (160 atoms): 17 s on one H200.", "HISS in our DFT code: both charges' relaxations, the points of both curves, and the searches for lower electronic states (160 atoms): 172 s on one H100.", "HISS relaxation of the perfect supercell, and band edges in the primitive cell, in our DFT code (160 atoms): 34 s on one H200.", "r²SCAN in our DFT code: both charges' relaxations, the points of both curves, and the searches for lower electronic states (160 atoms): 444 s on 32 vCPUs (Intel Xeon 6975P-C).", "r²SCAN relaxation of the perfect supercell, and band edges in the primitive cell, in our DFT code (160 atoms): 12 s on one H200."]}